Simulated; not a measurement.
{"subject": "A step of wet etching: the Si–H bond of Si(SiH₃)(SnH₃)(OH)–H, attacked in water by HF₂⁻, with 3 further water molecules", "context": "The cluster is a free molecule that stands for one site of SiGeSn, with no lattice to hold it. The etchant is met in buffered and dilute HF. Clusters and etchants are crossed systematically, so this needn't be a workable etch, and one step's rate isn't a film's etch rate.", "cluster_smiles": "O[Si:1]([SiH3])([SnH3])[H:2]", "etchant_smiles": "[F-:3].F", "numbered_atoms": "1 is the centre, 2 leaves it, and 3 or an atom like it attacks. Protons on N, O, S and halogens are free to move, so the names are of the starting forms.", "total_charge": -1, "method": {"search": "A learned potential (OrbMol-v2), with a correction for the solvent that we fitted to DFT, searched at random for the complexes, intermediates and saddles, with protons passing directly or by way of the other molecules. It kept only paths on which the named etchant breaks the named bond, though a water may bind the centre too, and which leave the cluster's other bonds whole. So an attack by another of the molecules, on another bond or on a capping group may be faster. Most of that search ran on a quicker network that we taught to copy the potential, which then refined the lowest. All structures are closed shells, so no path by way of radicals, or of the solid's own electrons and holes, was searched.", "structures_and_vibrations": "B3LYP-D4 in PySCF, in a C-PCM continuum of water with SMD's radii (but at least 2 Å for metals), then converged the lowest candidates, followed each saddle downhill to both its ends by relaxations in short steps, and gave the vibrations, by differences of its forces. Its basis is def2-SVP on H to F, and def2-TZVP on heavier atoms without the main groups' f functions, with diffuse functions on N, chalcogens and halogens. Every structure, vibration and energy here is from DFT or beyond. ", "energies": "Final energies are single points by PySCF, in the def2-TZVPD basis with density fitting, in SMD's continuum of water at 25 °C, with SMD18's radii for Br and I and at least 2 Å for each metal. Elements past Kr have def2's scalar-relativistic core potentials, and there is no other relativity, no spin–orbit coupling and no counterpoise correction. The second continuum is C-PCM, with 1.2 times the van der Waals radii (1.32 Å for H, and at least 2.4 Å for metals) and no surface tensions. The values in a vacuum are on the same structures. There most ions with two or more negative charges don't bind their last electrons, which only the basis holds in. CCSD(T) is a composite estimate of its basis limit in a vacuum, with ωB97M-V's solvation energy added: Hartree–Fock in quadruple zeta, MP2's correlation extrapolated from triple and quadruple zeta (both by PySCF), and Psi4's DLPNO-CCSD(T) less its local MP2 in triple zeta, with its normal cut-offs, but for a tight one on pairs and looser ones on triples. The bases are jun-cc-pV(n+d)Z for H, B to F and Al to Cl, cc-pwCVnZ for the d block, and aug-cc-pwCVnZ less its highest diffuse shell for the heavier p block, with core potentials from Cu on. The d block's outer cores and the heavier p block's d shells are correlated, and other cores are frozen. On 14 small reactions of ours, the local approximation was 0.014 eV (0.6% of their mean size) from canonical CCSD(T) on average, and at most 0.04 eV (3%), and bound every complex a little too weakly.", "charges_and_bond_orders": "Charges, Wiberg's bond orders (both in intrinsic atomic orbitals) and frontier levels are ωB97M-V's in SMD. Atoms are numbered by their lines in that point's own structure, and angles are in degrees.", "free_energies": "A free energy adds to each method's energy the zero-point and thermal terms of a rigid rotor and harmonic oscillator, with Grimme's free-rotor entropy for soft modes, at 1 mol/L. Each state is the lowest arrangement that was found for it, with no symmetry number or entropy of conformers, so values are for one bond. Changes of conformer and of hydrogen bonds, the moves of protons away from an intermediate's centre or within the reactants' and products' complexes, and a metal's uptake of water are all taken to be fast.", "barriers_and_rates": "The barrier is the largest rise in free energy along the path, from the separate reactants, their complex, or any intermediate that is reached before that rise's top. B3LYP-D4, with estimated thermal terms, judges which minima off the path are so reached. But where such a minimum seemed deep enough to raise the barrier, and its way in lay within about 30 kJ/mol of that top, ωB97M-V at 25 °C settles it for all methods. Every method's barrier is along the path that is lowest by ωB97M-V, which needn't be its own lowest. Rates are Eyring's, with no tunnelling or recrossing. The continuum is that of pure water at 25 °C at every temperature, which is a rough stand-in for a hot or concentrated bath, and its own entropy is counted in the energy. Bringing molecules together costs a gas's entropy here, so a barrier from the separate reactants probably grows too fast with temperature, by roughly 15 kJ/mol in 100 K, and these rates give no reliable activation energy."}, "known_errors": "These calculations missed their check against measurements, in every method. On 31 measured rates of molecules in water, ωB97M-V's barriers are 13 kJ/mol (17%) off on average, which is over a hundredfold in rate. It orders 49 of 53 clearly different pairs of molecules' rates rightly, but its differences are about as far off as the measured ones are large. Against 19 etch rates of Si, Ge and their compounds, each taken as one site's barrier, it's 27 kJ/mol (30%) off, and orders only 16 of 21 clear pairs rightly, so it doesn't predict selectivities. Its 22 activation energies are 30 kJ/mol (51%) too low on average. No molecule tested an oxidation, fluoride's attack on Si, or any bond of Si or Ge but Si–O, and nothing tested HfO₂, ZrO₂, a low-k film or any III–V compound but AlN. For Si–Si and Si–H bonds, ωB97M-V's barriers are 4 kJ/mol (5%) off on average against five etch rates of silicon, in baths with no oxidant. In our own tests, three new searches in place of the one, with an earlier and less thorough way of following them up, moved 102 barriers by 4 kJ/mol (6%) on average, 13 of them by over 10, and by at most 26. Converging and vibrating the structures again in a triple-zeta basis on every atom moved 21 smaller cases' barriers by 1.2 kJ/mol (1.4%) on average, and by at most 4. The forces leave out the grid's response. Adding it, on a finer grid, moved 34 structures' free energies by 0.3 kJ/mol on average (0.4% of a typical barrier), and by at most 3.", "separate_reactants": {"about": "The zero of every level is the cluster alone at 1 mol/L, and the etchant together with its waters at 1 mol/L, each in the continuum. The etchant's waters are arranged as in a further search, for forms with fewer hydrogen bonds, whose softer vibrations lower the free energy. ", "cluster": {"centre": "Si2", "centre's_charge": 0.63, "centre's_neighbours": [{"atoms": "Si2–H6", "group": "H, which leaves", "length_ang": 1.486, "bond_order": 0.93, "charge": -0.14}, {"atoms": "Si2–O1", "group": "OH", "length_ang": 1.676, "bond_order": 0.74, "charge": -0.91, "hydrogen_bonds_accepted": 0, "angle_from_the_leaving_atom": 104}, {"atoms": "Si2–Si3", "group": "SiH₃", "length_ang": 2.353, "bond_order": 0.96, "charge": 0.35, "angle_from_the_leaving_atom": 110}, {"atoms": "Si2–Sn4", "group": "SnH₃", "length_ang": 2.593, "bond_order": 0.93, "charge": 0.49, "angle_from_the_leaving_atom": 109}], "highest_filled_eV": -8.923, "lowest_empty_eV": 0.758}, "etchant_with_its_waters": {"molecules": "HF₂⁻ + 3 H₂O", "highest_filled_eV": -11.33, "imaginary_modes_counted_as_real_per_cm": ["52i"]}}, "mechanism": "associative: the centre takes a new group, and the bond breaks afterwards", "lowest_path_found": [{"point": "the reactants' complex", "molecules": "Si₂SnH₈O + HF₂⁻ + 3 H₂O", "free_energy_at_25_C_kJ_per_mol": {"ωB97M-V": 27.3, "PBE0-D3(BJ)": 21.8, "r²SCAN-D4": 17.5, "LC-ωPBE-D3(BJ)": 30.3, "ωB97M-V in C-PCM": 27.7}, "energy_without_thermal_terms_by_ωB97M-V_kJ_per_mol": -46.7, "centre": "Si2", "centre's_charge": 0.63, "centre's_neighbours": [{"atoms": "Si2–H5", "group": "H, which leaves", "length_ang": 1.487, "bond_order": 0.93, "charge": -0.14}, {"atoms": "Si2–O1", "group": "OH", "length_ang": 1.664, "bond_order": 0.76, "charge": -0.91, "hydrogen_bonds_accepted": 1, "angle_from_the_leaving_atom": 106}, {"atoms": "Si2–Si3", "group": "SiH₃", "length_ang": 2.351, "bond_order": 0.97, "charge": 0.35, "angle_from_the_leaving_atom": 110}, {"atoms": "Si2–Sn4", "group": "SnH₃", "length_ang": 2.596, "bond_order": 0.93, "charge": 0.46, "angle_from_the_leaving_atom": 108}]}, {"point": "saddle 1", "what": "Between the two ends of its descents, Si2–F6 forms.", "unstable_mode_per_cm": "122i", "that_mode_mostly_changes": ["Si2–F6"], "free_energy_at_25_C_kJ_per_mol": {"ωB97M-V": 65.5, "PBE0-D3(BJ)": 69.2, "r²SCAN-D4": 57.7, "LC-ωPBE-D3(BJ)": 76.2, "ωB97M-V in C-PCM": 62.9}, "energy_without_thermal_terms_by_ωB97M-V_kJ_per_mol": -12.9, "centre": "Si2", "centre's_charge": 0.73, "centre's_neighbours": [{"atoms": "Si2–H5", "group": "H, which leaves", "length_ang": 1.487, "bond_order": 0.88, "charge": -0.18}, {"atoms": "Si2–O1", "group": "OH", "length_ang": 1.693, "bond_order": 0.7, "charge": -0.87, "hydrogen_bonds_accepted": 1, "angle_from_the_leaving_atom": 118}, {"atoms": "Si2–Si3", "group": "SiH₃", "length_ang": 2.386, "bond_order": 0.9, "charge": 0.27, "angle_from_the_leaving_atom": 100}, {"atoms": "Si2–Sn4", "group": "SnH₃", "length_ang": 2.583, "bond_order": 0.92, "charge": 0.47, "angle_from_the_leaving_atom": 117}, {"atoms": "Si2–F6", "group": "F", "length_ang": 2.147, "bond_order": 0.2, "charge": -0.67, "hydrogen_bonds_accepted": 2, "angle_from_the_leaving_atom": 80}]}, {"point": "intermediate 1", "what": "an adduct", "molecules": "Si₂SnH₈OF⁻ + HF + 3 H₂O", "free_energy_at_25_C_kJ_per_mol": {"ωB97M-V": 27.3, "PBE0-D3(BJ)": 30.0, "r²SCAN-D4": 22.9, "LC-ωPBE-D3(BJ)": 47.6, "ωB97M-V in C-PCM": 14.7}, "energy_without_thermal_terms_by_ωB97M-V_kJ_per_mol": -43.3, "centre": "Si2", "centre's_charge": 1.1, "centre's_neighbours": [{"atoms": "Si2–H5", "group": "H, which leaves", "length_ang": 1.476, "bond_order": 0.87, "charge": -0.18}, {"atoms": "Si2–O1", "group": "OH", "length_ang": 1.681, "bond_order": 0.69, "charge": -0.88, "hydrogen_bonds_accepted": 1, "angle_from_the_leaving_atom": 115}, {"atoms": "Si2–Si3", "group": "SiH₃", "length_ang": 2.333, "bond_order": 0.95, "charge": 0.32, "angle_from_the_leaving_atom": 119}, {"atoms": "Si2–Sn4", "group": "SnH₃", "length_ang": 3.114, "bond_order": 0.41, "charge": -0.02, "angle_from_the_leaving_atom": 83}, {"atoms": "Si2–F7", "group": "F", "length_ang": 1.706, "bond_order": 0.48, "charge": -0.61, "hydrogen_bonds_accepted": 1, "angle_from_the_leaving_atom": 98}]}, {"point": "saddle 2", "what": "Between the two ends of its descents, Si2–H5 breaks and H23 moves from F7 to H5.", "unstable_mode_per_cm": "248i", "that_mode_mostly_changes": ["Si2–H5", "H5–H23", "F7–H23"], "free_energy_at_25_C_kJ_per_mol": {"ωB97M-V": 63.7, "PBE0-D3(BJ)": 58.3, "r²SCAN-D4": 44.9, "LC-ωPBE-D3(BJ)": 73.5, "ωB97M-V in C-PCM": 57.3}, "energy_without_thermal_terms_by_ωB97M-V_kJ_per_mol": -5.1, "centre": "Si2", "centre's_charge": 0.95, "centre's_neighbours": [{"atoms": "Si2–H5", "group": "H, which leaves", "length_ang": 1.814, "bond_order": 0.38, "charge": -0.32}, {"atoms": "Si2–O1", "group": "OH", "length_ang": 1.68, "bond_order": 0.71, "charge": -0.89, "hydrogen_bonds_accepted": 1, "angle_from_the_leaving_atom": 90}, {"atoms": "Si2–Si3", "group": "SiH₃", "length_ang": 2.339, "bond_order": 0.93, "charge": 0.34, "angle_from_the_leaving_atom": 78}, {"atoms": "Si2–Sn4", "group": "SnH₃", "length_ang": 2.583, "bond_order": 0.9, "charge": 0.43, "angle_from_the_leaving_atom": 83}, {"atoms": "Si2–F6", "group": "F", "length_ang": 1.707, "bond_order": 0.47, "charge": -0.65, "hydrogen_bonds_accepted": 0, "angle_from_the_leaving_atom": 177}], "other_changing_bonds": [{"atoms": "H5–H23", "length_ang": 1.085, "bond_order": 0.32}, {"atoms": "F7–H23", "length_ang": 1.079, "bond_order": 0.47}]}, {"point": "the products' complex", "molecules": "Si₂SnH₇OF + F⁻ + H₂ + 3 H₂O", "free_energy_at_25_C_kJ_per_mol": {"ωB97M-V": -54.0, "PBE0-D3(BJ)": -46.0, "r²SCAN-D4": -60.5, "LC-ωPBE-D3(BJ)": -45.4, "ωB97M-V in C-PCM": -53.3}, "energy_without_thermal_terms_by_ωB97M-V_kJ_per_mol": -103.3, "centre": "Si2", "centre's_charge": 1.06, "centre's_neighbours": [{"atoms": "Si2–H5", "group": "H₂, which leaves", "length_ang": 4.002, "bond_order": 0, "charge": 0.01}, {"atoms": "Si2–O1", "group": "OH", "length_ang": 1.626, "bond_order": 0.85, "charge": -0.94, "hydrogen_bonds_accepted": 0}, {"atoms": "Si2–Si3", "group": "SiH₃", "length_ang": 2.353, "bond_order": 0.94, "charge": 0.35}, {"atoms": "Si2–Sn4", "group": "SnH₃", "length_ang": 2.599, "bond_order": 0.9, "charge": 0.43}, {"atoms": "Si2–F6", "group": "F", "length_ang": 1.648, "bond_order": 0.58, "charge": -0.6, "hydrogen_bonds_accepted": 0}], "imaginary_modes_counted_as_real_per_cm": ["83i"]}], "barrier": {"at_25_C_kJ_per_mol": {"ωB97M-V": 65.5, "PBE0-D3(BJ)": 69.2, "r²SCAN-D4": 57.7, "LC-ωPBE-D3(BJ)": 76.2, "ωB97M-V in C-PCM": 62.9}, "range_over_the_methods_kJ_per_mol": 18.5, "that_range_as_percent_of_ωB97M-V's_barrier": 28, "by_ωB97M-V_it_runs": "from the separate reactants to saddle 1", "its_parts_by_ωB97M-V_kJ_per_mol": {"energy_in_a_vacuum": -81.3, "the_continuum": 68.4, "zero_point_energy": 13.9, "thermal_enthalpy": -6.6, "minus_T_times_entropy": 71.1}, "the_same_rise_by_the_structures'_B3LYP-D4_kJ_per_mol": 78.8}, "rates": [{"celsius": 25, "barrier_by_ωB97M-V_kJ_per_mol": 65.5, "log10_of_the_rate_per_second_with_1_mol_per_L_of_etchant": {"ωB97M-V": 1.3, "PBE0-D3(BJ)": 0.7, "r²SCAN-D4": 2.7, "LC-ωPBE-D3(BJ)": -0.6, "ωB97M-V in C-PCM": 1.8}, "log10_of_the_dilute_rate_constant_from_the_separate_reactants_by_ωB97M-V_L_per_mol_s": 1.3}, {"celsius": 80, "barrier_by_ωB97M-V_kJ_per_mol": 78.1, "log10_of_the_rate_per_second_with_1_mol_per_L_of_etchant": {"ωB97M-V": 1.3, "PBE0-D3(BJ)": 0.8, "r²SCAN-D4": 2.5, "LC-ωPBE-D3(BJ)": -0.3, "ωB97M-V in C-PCM": 1.7}}], "net_reaction": {"about": "That bond's reaction with the neutral reagent, between separate molecules in the continuum with no explicit water, each at 1 mol/L but for water, which is pure. Against eight measured equilibria, ωB97M-V's net reactions are 28 kJ/mol (109%) too favourable for the four in which HF replaces a borate's OH, and 6 (47%) off on average for the rest. Against the NBS tables (Wagman et al., J. Phys. Chem. Ref. Data 11, Suppl. 2, 1982), ωB97M-V in SMD hydrates a lone HF 14 kJ/mol (43%) too weakly, and a water 4 kJ/mol (16%) too strongly, which by itself makes the side with HF too high.", "smiles": "F + O[SiH]([SiH3])[SnH3] >> O[Si](F)([SiH3])[SnH3] + [H][H]", "free_energy_at_25_C_kJ_per_mol": {"ωB97M-V": -108.0, "PBE0-D3(BJ)": -96.8, "r²SCAN-D4": -112.2, "LC-ωPBE-D3(BJ)": -102.0, "CCSD(T)": -104.6, "ωB97M-V in C-PCM": -111.5}, "energy_without_thermal_terms_by_ωB97M-V_kJ_per_mol": -103.9}, "other_saddles_or_held_points": {"about": "These are the structures' own B3LYP-D4 energies, with no thermal terms, above the reactants' complex. None is on the paths above.", "list": [{"between": ["intermediate 1", "an adduct"], "is_a_saddle": true, "energy_kJ_per_mol": 39.7, "changing_bonds_ang": ["O–H 1.35", "F–H 1.20", "O–H 1.15", "O–H 1.10"]}, {"between": ["the reactants' complex", "a side reaction's product"], "is_a_saddle": true, "energy_kJ_per_mol": 70.1, "changing_bonds_ang": ["O–Si 1.94", "O–H 1.14", "Si–O 1.94", "F–H 1.21", "F–H 1.21", "O–H 1.14"]}, {"between": ["the reactants' complex", "the products' complex"], "is_a_saddle": true, "energy_kJ_per_mol": 122.7, "changing_bonds_ang": ["Si–H 2.05", "H–H 0.95", "F–H 0.96", "O–H 1.33"]}]}, "starts_in_the_search": 27136, "series": ["Si(SiH₃)(OH)R–H, in which what changes is the group R on the centre", "Si(SiH₃)(SnH₃)(OH)–H with each etchant"], "structures_ang": {"the separate cluster": ["O 0.181 2.205 0.418", "Si -0.113 0.792 -0.434", "Si -2.020 -0.322 0.376", "Sn 1.940 -0.792 -0.400", "H 0.368 2.132 1.366", "H -0.350 1.253 -1.826", "H -2.270 -1.538 -0.446", "H -1.803 -0.744 1.786", "H -3.230 0.543 0.328", "H 3.353 -0.014 -0.996", "H 2.283 -1.332 1.196", "H 1.662 -2.184 -1.368"], "the reactants' complex": ["O -0.207 1.303 -1.438", "Si 1.370 1.237 -0.914", "Si 2.567 -0.488 -1.972", "Sn 1.546 0.914 1.656", "H 1.965 2.556 -1.258", "F -2.070 -1.320 2.279", "F -3.255 -0.097 0.737", "O -1.622 -0.920 -1.272", "O -2.240 2.390 0.261", "O -0.257 -2.467 0.598", "H -0.732 0.444 -1.416", "H 1.964 -1.806 -1.635", "H 2.577 -0.346 -3.454", "H 3.973 -0.480 -1.486", "H 1.795 -0.738 2.073", "H 0.139 1.439 2.490", "H 2.883 1.783 2.305", "H -2.641 -0.734 1.571", "H -2.315 -0.626 -0.637", "H -1.067 -1.529 -0.729", "H -2.642 1.521 0.481", "H -1.500 2.153 -0.333", "H 0.614 -2.086 0.795", "H -0.847 -2.103 1.296"], "saddle 1": ["O 0.080 -0.835 -0.648", "Si -1.034 0.375 -0.249", "Si -1.935 0.586 -2.447", "Sn -3.122 -0.283 1.122", "H -0.517 1.757 -0.061", "F -0.207 0.184 1.724", "F 3.621 -0.318 0.462", "O 2.031 1.652 1.860", "O 2.480 -0.196 -1.655", "O 1.434 -1.865 1.615", "H 2.280 -1.448 1.374", "H -2.622 -0.653 -2.927", "H -2.970 1.667 -2.502", "H -0.937 0.929 -3.510", "H -3.473 0.809 2.410", "H -4.581 -0.392 0.197", "H -2.924 -1.833 1.853", "H 2.485 0.708 -2.010", "H 2.665 1.050 1.432", "H 1.178 1.155 1.824", "H 3.161 -0.246 -0.459", "H 1.533 -0.389 -1.408", "H 0.863 -1.111 1.900", "H 0.510 -1.301 0.103"], "intermediate 1": ["O -0.235 -1.832 0.133", "Si -1.361 -1.063 -0.851", "Si -1.440 1.268 -0.904", "Sn -2.709 -0.579 1.914", "H -2.593 -1.830 -1.123", "F 4.722 1.249 0.350", "F -0.561 -1.385 -2.323", "O 1.947 -0.136 -2.432", "O 1.108 -0.230 1.928", "O 2.336 1.175 -0.054", "H 0.455 -2.317 -0.349", "H -0.792 1.865 -2.112", "H -0.796 1.866 0.290", "H -2.876 1.659 -0.920", "H -4.272 0.173 2.325", "H -2.968 -2.051 2.887", "H -1.767 0.280 3.165", "H 1.087 -0.590 -2.518", "H 2.145 0.680 -0.890", "H 1.956 0.515 -3.151", "H 0.605 -0.859 1.360", "H 0.417 0.248 2.416", "H 3.721 1.206 0.181", "H 1.869 0.691 0.676"], "saddle 2": ["O -0.961 1.038 -0.313", "Si 0.131 0.260 -1.325", "Si 1.530 1.504 -2.728", "Sn 0.830 -2.138 -0.669", "H 1.481 0.730 -0.209", "F -1.088 -0.149 -2.448", "F 2.303 0.897 1.786", "O -3.072 -0.567 0.400", "O -1.502 -1.160 2.600", "O -0.373 1.376 2.342", "H -0.801 -1.716 2.220", "H 2.888 0.890 -2.689", "H 1.658 2.900 -2.220", "H 1.122 1.595 -4.161", "H 0.006 -3.437 -1.459", "H 0.626 -2.435 1.023", "H 2.512 -2.400 -0.961", "H -3.855 -0.035 0.609", "H -2.403 0.078 0.063", "H -0.660 1.256 0.605", "H 0.596 1.247 2.351", "H -2.129 -1.020 1.850", "H 1.907 0.803 0.787", "H -0.745 0.484 2.545"], "the products' complex": ["O -1.558 -0.845 -0.922", "Si -0.722 -1.771 0.120", "Si -2.249 -2.937 1.478", "Sn 1.130 -0.496 1.424", "H -2.823 1.166 1.845", "F 0.091 -2.920 -0.738", "F -0.438 1.025 -2.085", "O 2.036 0.267 -2.457", "O 0.134 2.945 -0.408", "O 2.786 2.799 -1.398", "H 2.664 1.918 -1.816", "H -1.528 -3.947 2.296", "H -2.928 -1.982 2.392", "H -3.277 -3.629 0.654", "H 0.634 1.084 1.881", "H 1.523 -1.337 2.872", "H 2.579 -0.352 0.513", "H -1.102 -0.065 -1.411", "H 2.237 -0.311 -1.705", "H 1.080 0.516 -2.332", "H -0.132 2.213 -1.030", "H -2.235 1.181 1.363", "H 0.192 2.514 0.459", "H 1.905 2.966 -0.995"]}, "run_times": ["search by a learned potential (OrbMol-v2) plus a model of solvation, 3 runs (24 atoms): 487 to 863 s each on 32 vCPUs (AMD EPYC, Intel Xeon).", "convergence of saddles, with the descents to their ends, by B3LYP-D4 in C-PCM water, in PySCF, 11 runs (24 atoms): 372 to 1,455 s each on 8 vCPUs (AMD EPYC, Intel Xeon).", "relaxation of the lowest candidates by B3LYP-D4 in C-PCM water, in PySCF, 6 runs (24 atoms): 237 to 620 s each on 8 vCPUs (AMD EPYC, Intel Xeon).", "vibrations by B3LYP-D4 in C-PCM water, in PySCF, 5 runs (24 atoms): 511 to 833 s each on 16 vCPUs (AMD EPYC).", "def2-TZVPD single points in PySCF, in four functionals in SMD water, and in ωB97M-V also in C-PCM and a vacuum, 11 runs (2 to 24 atoms): 5 to 906 s each on 4 vCPUs (AMD EPYC, Intel Xeon).", "search by a learned potential (OrbMol-v2) plus a model of solvation, 3 runs (12 atoms): 74 to 333 s each on 16 vCPUs (AMD EPYC, Intel Xeon).", "relaxation of the lowest candidates by B3LYP-D4 in C-PCM water, in PySCF, 5 runs (2 to 12 atoms): 12 to 172 s each on 4 vCPUs (AMD EPYC).", "vibrations by B3LYP-D4 in C-PCM water, in PySCF, 5 runs (2 to 12 atoms): 4 to 258 s each on 4 vCPUs (AMD EPYC, Intel Xeon).", "search by a learned potential (OrbMol-v2) plus a model of solvation, 2 runs (2 atoms): 11 to 13 s each on 4 vCPUs (AMD EPYC)."]}